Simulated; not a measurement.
{"material": "amorphous Ti₆₉Pb₁₈Si₁₃ oxide", "family": "optical oxide films and glasses", "design": {"base": "Ti", "second": "Si", "second_percent": 13, "third": "Pb", "third_percent": 18, "fourth": null, "fourth_percent": 0}, "nominal_atomic_percent": {"O": 64.54, "Pb": 6.38, "Si": 4.61, "Ti": 24.47}, "method": "One cell of this glass, which learned potentials quenched from the melt and DFT then relaxed. One cell's values scatter about the glass's. Springs kept the hot anions from pairing. So fast a quench leaves more disorder than a real glass has, and the composition may really crystallise or unmix. VASP then calculated the cells in r²SCAN+rVV10 at one k-point, without spin. A cell counts as relaxed if no force is over 0.15 eV/Å. A learned potential proposes how the ions follow a strain or a field, and directions in which it slides are pinned. That can leave one cell's modulus a fifth too high. The moduli are Voigt's averages, an upper bound. Neighbours are counted within 1.32 times the cation's usual distance to its three nearest anions, and their means are over the cations. The mean bond length averages each kind of bond's median. The formation energy is from the elements' crystals and molecules, whose runs had their own cutoff and k-meshes, with no correction. The electrons' responses are plain r²SCAN's. The spectrum is of independent electrons on a finer mesh, with the empty bands raised by HSE06's shift. Tauc's line is fitted where α is 30,000 to 200,000 per cm, and no gap is given where it ends well below the cells' lowest transitions. The index is at 633 nm, from ε∞ in a finite field, with that spectrum's dispersion.", "check_against_measurements": {"summary": "Against measurements on dense films and bulk glasses of oxides and oxynitrides, this method's mean error, and its root-mean-square error in a change, were: density 1% low and 5% (45 cases); Young's modulus 18% low and 21% (29 cases); index 1% high and 3% (34 cases); dielectric constant κ 3% low and 37% (76 cases); Tauc gap 13% low and 23% (31 cases, and 1 with no value). Over amorphous materials of all sorts, they were 1% high and 2% for 50 bond lengths, and 1% high and 13% for 53 coordination numbers. No formation energy or thermal conductivity was compared.", "properties": {"density": {"bar": "met", "least_change_taken_as_resolved": "12%"}, "Young's modulus": {"bar": "missed, with an error in a change of 21% (23% among films), against a bar of 11% and 64% for predicting no change", "least_change_taken_as_resolved": "26%"}, "refractive index": {"bar": "missed, with an error in a change of 4.1% among films, against a bar of 3.5% and 19% for predicting no change", "least_change_taken_as_resolved": "7%"}, "dielectric constant κ": {"bar": "missed, with an error in a change of 37% (45% among films), against a bar of 15% and 90% for predicting no change", "least_change_taken_as_resolved": "57%"}, "Tauc gap": {"bar": "missed, with an error in a change of 23%, against a bar of 9% and 39% for predicting no change", "least_change_taken_as_resolved": "26%"}, "mean bond length": {"bar": "missed, with an error in a change of 2.7% among films, against a bar of 2% and 22% for predicting no change", "least_change_taken_as_resolved": "4%"}, "mean coordination number": {"bar": "missed, with an error in a change of 13% (15% among films), against a bar of 10% and 69% for predicting no change", "least_change_taken_as_resolved": "17%"}}}, "atoms_in_the_cell": {"O": 65, "Pb": 7, "Si": 4, "Ti": 25}, "density_g_per_cm3": 4.699, "youngs_modulus_gpa": 78.575, "mean_coordination": 5.417, "mean_bond_length_angstrom": 2.062, "formation_energy_ev_per_atom": -2.975, "static_dielectric_constant": 20.447, "refractive_index": 2.247, "tauc_gap_ev": 3.858, "bulk_modulus_gpa": 71.074, "shear_modulus_gpa": 29.86, "electronic_dielectric_constant": 4.763, "hse06_gap_between_levels_at_gamma_ev": 3.737, "failures": [], "structure_from_the_learned_potential": {"cubic_cell_side_angstrom": 11.046, "positions_angstrom": {"O": [[3.417, 10.973, 4.475], [8.611, 7.03, 5.307], [5.523, 10.501, 2.934], [3.854, 8.602, 7.278], [1.348, 9.726, 9.1], [8.032, 4.196, 2.304], [1.309, 4.882, 7.426], [9.947, 10.613, 7.65], [7.302, 7.193, 1.662], [1.398, 1.806, 1.06], [7.749, 0.551, 7.652], [0.357, 6.771, 3.934], [5.371, 1.567, 8.642], [9.822, 8.411, 8.481], [3.212, 8.546, 4.592], [1.426, 2.485, 8.281], [6.705, 4.506, 10.728], [4.537, 4.294, 4.613], [7.058, 4.614, 5.745], [9.919, 2.146, 7.316], [1.099, 3.024, 3.422], [0.09, 6.52, 9.766], [10.133, 4.51, 6.135], [3.863, 1.917, 3.212], [2.978, 6.685, 8.886], [7.612, 9.051, 6.669], [7.768, 8.207, 9.657], [10.726, 1.384, 9.909], [10.162, 0.457, 1.426], [0.881, 7.63, 7.156], [2.882, 5.971, 3.116], [8.06, 2.602, 9.5], [3.257, 10.941, 1.58], [8.397, 5.74, 8.028], [3.497, 3.54, 1.568], [4.165, 3.873, 9.821], [5.835, 0.581, 5.677], [8.565, 10.823, 9.964], [4.129, 3.206, 6.935], [3.619, 0.172, 7.311], [7.97, 9.86, 1.852], [7.751, 1.689, 1.259], [1.383, 4.155, 10.501], [10.114, 4.115, 9.202], [1.261, 10.06, 6.21], [5.568, 5.142, 2.11], [0.723, 0.539, 3.516], [6.384, 2.401, 3.353], [5.16, 1.846, 0.337], [4.819, 6.141, 6.999], [1.986, 1.956, 5.791], [6.156, 9.874, 8.71], [8.914, 5.722, 10.872], [9.248, 9.462, 4.586], [5.893, 9.19, 0.252], [1.871, 8.764, 2.227], [9.245, 2.152, 3.365], [10.059, 8.527, 0.347], [5.285, 7.495, 9.293], [0.577, 6.047, 1.274], [4.603, 8.238, 2.339], [10.389, 3.474, 1.103], [2.821, 1.346, 10.17], [6.88, 8.476, 4.029], [6.41, 4.084, 8.274]], "Pb": [[0.835, 10.223, 0.569], [1.416, 4.935, 4.915], [9.489, 7.971, 2.697], [9.984, 0.488, 5.213], [3.36, 5.348, 0.248], [4.827, 6.78, 4.235], [3.518, 10.294, 9.513]], "Si": [[7.877, 2.597, 2.608], [6.238, 8.681, 9.836], [4.255, 7.235, 8.055], [8.03, 8.566, 5.182]], "Ti": [[3.496, 1.69, 0.994], [5.241, 0.798, 4.006], [0.336, 9.36, 7.725], [3.463, 9.57, 2.876], [2.092, 1.522, 4.047], [5.98, 0.342, 7.533], [8.38, 9.669, 8.26], [1.506, 6.959, 2.622], [9.201, 1.335, 8.803], [1.261, 6.402, 8.344], [8.588, 5.474, 6.242], [5.507, 4.437, 6.742], [10.923, 3.627, 7.662], [6.406, 8.85, 2.086], [10.855, 4.935, 0.08], [9.518, 7.479, 10.115], [10.943, 2.157, 2.259], [4.797, 3.681, 3.007], [2.944, 1.963, 7.346], [8.539, 0.136, 0.757], [8.104, 4.47, 9.364], [2.993, 9.732, 5.973], [1.203, 2.29, 10.238], [5.609, 2.976, 9.909], [7.176, 5.386, 1.259]]}}, "structure_relaxed_by_dft": {"cubic_cell_side_angstrom": 11.032, "positions_angstrom": {"O": [[3.421, 10.972, 4.477], [8.584, 7.021, 5.302], [5.548, 10.505, 2.922], [3.875, 8.602, 7.27], [1.344, 9.686, 9.074], [8.023, 4.216, 2.318], [1.326, 4.862, 7.433], [9.941, 10.597, 7.642], [7.283, 7.195, 1.673], [1.4, 1.797, 1.057], [7.749, 0.552, 7.629], [0.349, 6.729, 3.947], [5.379, 1.556, 8.647], [9.805, 8.381, 8.438], [3.214, 8.544, 4.602], [1.427, 2.481, 8.286], [6.695, 4.491, 10.723], [4.532, 4.294, 4.595], [7.055, 4.59, 5.738], [9.932, 2.129, 7.296], [1.104, 3.025, 3.415], [0.09, 6.492, 9.735], [10.114, 4.505, 6.139], [3.861, 1.916, 3.201], [2.98, 6.688, 8.873], [7.579, 9.042, 6.674], [7.768, 8.209, 9.65], [10.71, 1.351, 9.899], [10.143, 0.451, 1.428], [0.885, 7.605, 7.11], [2.86, 5.967, 3.103], [8.036, 2.594, 9.491], [3.249, 10.922, 1.59], [8.384, 5.735, 8.025], [3.476, 3.542, 1.574], [4.157, 3.863, 9.801], [5.837, 0.58, 5.669], [8.548, 10.818, 9.937], [4.143, 3.163, 6.896], [3.606, 0.186, 7.305], [7.963, 9.853, 1.843], [7.745, 1.709, 1.251], [1.392, 4.15, 10.5], [10.105, 4.083, 9.192], [1.264, 10.069, 6.193], [5.547, 5.14, 2.086], [0.748, 0.54, 3.481], [6.38, 2.41, 3.349], [5.151, 1.854, 0.353], [4.813, 6.12, 6.982], [1.94, 1.955, 5.791], [6.157, 9.872, 8.712], [8.902, 5.706, 10.851], [9.225, 9.459, 4.594], [5.87, 9.178, 0.254], [1.827, 8.763, 2.268], [9.243, 2.16, 3.359], [10.055, 8.526, 0.309], [5.305, 7.469, 9.27], [0.544, 6.05, 1.267], [4.575, 8.248, 2.325], [10.378, 3.444, 1.079], [2.819, 1.342, 10.165], [6.853, 8.474, 4.03], [6.397, 4.074, 8.272]], "Pb": [[0.827, 10.204, 0.551], [1.446, 4.928, 4.9], [9.47, 7.988, 2.681], [9.996, 0.49, 5.254], [3.36, 5.357, 0.245], [4.836, 6.766, 4.231], [3.526, 10.279, 9.524]], "Si": [[7.871, 2.61, 2.608], [6.235, 8.668, 9.826], [4.264, 7.225, 8.038], [8.005, 8.56, 5.183]], "Ti": [[3.479, 1.686, 1.008], [5.236, 0.798, 4.003], [0.341, 9.333, 7.694], [3.418, 9.552, 2.886], [2.097, 1.528, 4.042], [5.982, 0.342, 7.525], [8.367, 9.649, 8.258], [1.472, 6.944, 2.619], [9.195, 1.335, 8.791], [1.266, 6.396, 8.324], [8.57, 5.467, 6.237], [5.508, 4.407, 6.738], [10.915, 3.624, 7.644], [6.378, 8.867, 2.088], [10.832, 4.916, 0.079], [9.518, 7.46, 10.074], [10.932, 2.14, 2.262], [4.79, 3.673, 2.991], [2.927, 1.957, 7.326], [8.522, 0.149, 0.75], [8.093, 4.461, 9.362], [3.003, 9.736, 5.974], [1.195, 2.289, 10.225], [5.603, 2.964, 9.909], [7.163, 5.396, 1.263]]}}, "run_times": ["melt and quench on the learned potential PET-MAD-S 1.6 (with VASP's single points, to correct its pressure), 6 runs (99 to 101 atoms): 6,029 to 6,378 s each on 4 vCPUs (AMD EPYC).", "r²SCAN+rVV10 relaxation in VASP, 6 runs (99 to 101 atoms): 450 to 2,088 s each on 16 vCPUs (AMD EPYC, Intel Xeon).", "r²SCAN response to a field in VASP, 4 runs (99 to 101 atoms): 1,035 to 2,300 s each on 16 vCPUs (AMD EPYC, Intel Xeon).", "r²SCAN response to a field in VASP (again, by damped steps, as the Born charges had missed their sum rule), 3 runs (99 to 101 atoms): 1,893 to 3,087 s each on 16 vCPUs (AMD EPYC, Intel Xeon).", "r²SCAN+rVV10 force constants in VASP, 4 runs (99 to 101 atoms): 722 to 1,254 s each on 16 vCPUs (AMD EPYC).", "r²SCAN+rVV10 elastic constants in VASP, 6 runs (99 to 101 atoms): 1,809 to 3,287 s each on 16 vCPUs (AMD EPYC).", "HSE06 levels in VASP, 4 runs (99 to 101 atoms): 219 to 478 s each on 16 vCPUs (AMD EPYC).", "r²SCAN optical spectrum in VASP, 4 runs (99 to 101 atoms): 820 to 1,565 s each on 16 vCPUs (AMD EPYC)."]}